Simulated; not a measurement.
{"formula": "BaPtV2O8", "space_group": "C2/m", "property": "band gap", "method": {"name": "HSE06, without phonons or spin–orbit coupling, but for the values that name the coupling", "program": "dft", "known_error": "We have no test on such crystals, and in our tests on nine compounds of Pd, Pt or Ir without moments, none an oxide, fluoride or chloride, HSE06 missed the measured gap by 0.3 eV on average, either way."}, "notes": ["If this gap lies between the filled and the empty d levels of Pt, excitations within that shell can absorb light far below it.", "HSE06's band edges were sought on its k-mesh, at points where the ground state's bands lie at or near their edges, and where its own levels pointed to a narrower gap. So a place that symmetry doesn't fix is usually taken from those bands, and is only rough.", "The change that spin–orbit coupling makes to the gap is from HSE06 made self-consistent with it.", "Coordinates of k are in the reciprocal axes of the conventional cell."], "values": {"band_gap_eV": 3.3, "gap_type": "indirect", "valence_top_at": "zone-boundary point k = (0.5, 0.5, −0.5)", "conduction_bottom_at": "near k = (0.43, 0, 0.07)", "least_direct_gap_eV": 3.47, "least_direct_gap_at": "near k = (0.53, 0, 0.13)", "band_gap_with_spin_orbit_eV": 3.27, "least_direct_gap_with_spin_orbit_eV": 3.42}, "structure": {"cell": {"a": 8.523, "b": 5.591, "c": 7.656, "beta": 94.34}, "sites": [["Ba", "2a", 0, 0, 0], ["Pt", "2c", 0, 0, 0.5], ["V", "4i", 0.3744, 0, 0.702], ["O", "4i", 0.2293, 0, 0.5388], ["O", "4i", 0.3129, 0, 0.902], ["O", "8j", 0.009, 0.2422, 0.3107]], "relaxed_in": "r²SCAN", "starting_structure": "a calculated one, made by putting other elements into a structure from the Materials Project or the Crystallography Open Database and relaxing it with the learned potential PET-OMat"}, "ground_state": {"method": "r²SCAN", "program": "dft", "energy_above_hull_meV_per_atom": 0, "band_gap_eV": 2.06, "band_gap_with_spin_orbit_eV": 2.02, "magnetic_order": "none"}, "run_times": {"this_property": ["HSE06 single point with band energies, 2 runs (12 atoms): 13 s (24 k-points, bands at 3 k-points) and 19 s (48 k-points, bands at 10 k-points) on 16 vCPUs (AMD EPYC).", "HSE06+SOC single point with band energies (12 atoms, 24 k-points, bands at 3 k-points): 95 s on 16 vCPUs (AMD EPYC).", "Together these used 34 vCPU-minutes."]}}